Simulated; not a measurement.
{"formula": "Ca2MnAsO6", "space_group": "P2_1/m", "property": "Bader charges", "method": {"name": "r²SCAN+U (U = 1.7 eV on Mn), with Bader's analysis of the density", "program": "our DFT code", "known_error": "In our tests on over 100 crystals, our DFT code's and VASP's mean charges of an element differed by 0.01 e in the median, and by about 0.3 e at most, in perchlorates, where our DFT code's match a calculation with all the electrons."}, "notes": ["Sites are numbered by element in the order of the structure's list, and are given only where an element's atoms differ by 0.05 e or more.", "A Bader charge is not an oxidation state: in a salt it's usually smaller, and in an alloy it also counts how the atoms share the space.", "Our own script averages the atoms' charges, and gives any maximum of the density on a bond between two like atoms of a non-metal or metalloid to those atoms.", "The remaining notes are on the crystal's structure and ground state.", "In our tests on oxides, the gap in r²SCAN with a U missed measured ones by 0.5 eV on average, and was about as often too wide as too narrow.", "r²SCAN+U can choose the wrong magnetic order, or give one to a crystal that really has none."], "structure": {"cell": {"a": 5.401, "b": 7.392, "c": 5.418, "beta": 93.32}, "sites": [["Ca", "2e", 0.0154, 0.25, 0.5419], ["Ca", "2e", 0.503, 0.25, 0.0399], ["Mn", "2a", 0, 0, 0], ["As", "2d", 0.5, 0, 0.5], ["O", "2e", 0.5876, 0.25, 0.4774], ["O", "2e", 0.9335, 0.25, 0.9768], ["O", "4f", 0.2192, 0.0421, 0.2968], ["O", "4f", 0.3196, 0.0395, 0.7619]], "relaxed_in": "r²SCAN+U (U = 1.7 eV on Mn)", "starting_structure": "a calculated one from the Open Quantum Materials Database"}, "values": {"mean_charges_e": {"Ca": 1.61, "Mn": 1.85, "As": 2.84, "O": -1.32}, "charges_of_unlike_sites_e": {"O1": -1.32, "O2": -1.28, "O3": -1.31, "O4": -1.34}, "mean_basin_volumes_Å3": {"Ca": 11.1, "Mn": 7.8, "As": 6.0, "O": 12.0}}, "ground_state": {"method": "r²SCAN+U", "program": "our DFT code", "energy_above_hull_meV_per_atom": 95, "magnetic_order": "antiferromagnetic"}, "run_times": {"this_property": ["Our DFT code, r²SCAN+U single point with Bader charges (40 atoms, 96 k-points, spin-polarised): 58 s on 16 vCPUs (AMD EPYC)."]}}